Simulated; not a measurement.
{"fragment": "Zn", "formula": "Zn", "covered_by": "Zn*, 25 in the cell, or 15.9 a nm²", "face": "Rh(111)", "about": "Part of a network of reactions for the thermal atomic layer deposition of Rh on itself. The slab was cut from the crystal at rev-vdW-DF2's lattice (a = 3.811 Å), and is 6.6 Å thick, with its lowest 50% of atoms held. In rev-vdW-DF2's tests of this slab with Cl, CO and an adatom, a finer k-mesh than the energies' moved an energy of adsorption by up to 0.01 eV (0.6%), a wider cell (where the site was the same) by 0.04 eV (2.1%), and more held layers by 0.06 eV (3.0%), where the percentages are of those energies' mean size. The clean slab has no moment in rev-vdW-DF2, but r²SCAN+rVV10 has a magnetic state that is 3 meV an atom lower, which isn't used.", "method": "Plane-wave PAW DFT in our DFT code. rev-vdW-DF2 made the structures and vibrations, from starts that learned potentials proposed, and r²SCAN+rVV10, optB88-vdW and RPBE are single points on those structures. optB88-vdW is close kin to rev-vdW-DF2, so their agreement shows little. RPBE has no dispersion, so it binds large fragments too weakly, to the slab and to each other. A star marks what is adsorbed. Energies are electronic, with no zero-point energy unless they say so. PET-MAD ran with D3 dispersion. The slab is Rh100, with its lowest 50 atoms held, in a cell of 1.57 nm² by 25 Å, with a dipole correction. Its k-mesh is 2×2 shifted for structures and 3×3 for energies, which are extrapolated from a Gaussian smearing of 0.2 eV. Each energy had a search for lower electronic states. rev-vdW-DF2's also tested for a magnet, and the other methods have spin only where it found one. In a bond or a structure the slab's atoms are marked (s) and the layer's (l), and z is from the slab's highest atom under the layer alone. Atoms count as bonded within 1.22 times the sum of their covalent radii plus 0.1 Å, and hollows of different stacking aren't told apart. Wavenumbers are with the slab held still, so by the reduced mass the stretch of a bond to one of its atoms is too low, by up to about half where that atom is much the lighter. The layer is held still too, so the stretch of a heavy atom's bond to one of its light atoms can be several times too low. The layer serves as the surface. Its atoms stay near their places in the lowest arrangement found in which all touch the slab, and none of the slab's moves by over about 1.8 Å. Each energy is taken against that layer alone. Whatever the equation names is added to the whole layer. Whether such a layer would form, or last at a process's temperature, isn't tested here.", "the_layer_alone_in_rev-vdW-DF2": {"copies_by_their_bonds": {"Zn to 3 Rh": 25}, "contacts_of_bonding_length_between_copies": {"Zn–Zn": 75}}, "known_errors": ["Against 9 binding energies of H, O and small molecules on Ru, Rh and Ir, derived from measurements, the mean absolute error was 0.33 eV (29% of the mean size) in rev-vdW-DF2, 0.49 (43%) in r²SCAN+rVV10, 0.33 (29%) in optB88-vdW and 0.29 (25%) in RPBE. In rev-vdW-DF2, all of them were too strong. RPBE's error is mostly that of NH₃ and two alkanes, which it binds too weakly or not at all. In rev-vdW-DF2, 7 differences between them of over 0.2 eV (0.61 on average) were 25% off, and 100% had the right sign. So rev-vdW-DF2 missed our pass mark (0.2 eV and 25%, with differences under 50% off and 85% right in sign). Trends between faces are barely tested. No measured case had a halogen, a precursor or a large ligand, or was on Mo or a compound.", "That check is of clean faces. Among spectators only two values were checked, water's binding among O on Ru and CO's barrier to burning among O on Rh (with 0.44 of a layer, against the measured 0.5), and the mean absolute error was 0.18 eV (20% of the mean size) in rev-vdW-DF2, 0.33 (37%) in r²SCAN+rVV10, 0.18 (21%) in optB88-vdW and 0.27 (30%) in RPBE. These are too few for a pass.", "A lower arrangement may exist. A fragment that is no step's reactant has seldom had such a start.", "Of 161 random states and tops on covered faces, a search twice as long from another seed found one lower by over 0.1 eV for 29 (18%), by 1.12 eV at most, and only a higher one for 25. It found one for 1 of the 2 that had none.", "In 14 random cases with no spin in the narrower cells, VASP's r²SCAN+rVV10 gave the saddles' heights over their two ends within 0.008 eV of this program's on average (1.0% of their mean size), and 0.04 eV at worst."], "search": "The learned potential PET-MAD relaxed 32 starts. Another learned potential relaxed the lowest again, with more starts. DFT relaxed 2 of the proposed structures.", "reaction": "Zn(g) → Zn*", "its_energy_eV": {"covered": {"rev-vdW-DF2": -0.43, "r²SCAN+rVV10": -0.76, "optB88-vdW": -0.42, "RPBE": -0.06, "range": "0.70 eV, 168% of their mean size (0.34 eV without RPBE)", "signs": "agree"}, "clean": {"rev-vdW-DF2": -1.69, "r²SCAN+rVV10": -2.13, "optB88-vdW": -1.65, "RPBE": -1.21}}, "rise_from_the_clean_face_eV": {"rev-vdW-DF2": 1.27, "r²SCAN+rVV10": 1.37, "optB88-vdW": 1.23, "RPBE": 1.15, "range": "0.22 eV, 18% of their mean size (0.14 eV without RPBE)", "signs": "agree"}, "in_rev-vdW-DF2": {"bonded": "Zn to 3 Zn", "bonded_on_the_clean_face": "Zn to 3 Rh", "bonds_to_the_slab_Å": {"Zn1–Zn(l)": [2.63, 2.63, 2.63]}, "bader_charge_e": 0.05, "work_function_eV": {"the_layer_alone": 4.65, "with_it": 4.48}, "wavenumbers_cm-1": "50 50 92", "structure_Å": "Zn1 0.00 0.00 4.20; Zn(l) 1.41 0.82 2.13; Zn(l) 0.00 -1.63 2.13; Zn(l) -1.42 0.82 2.13"}, "notes": ["Some of the clean face's values are from a cell of another width."], "run_times": ["a search for a fragment's layers with the learned potential PET-MAD (133 atoms): 1,267 s on 16 vCPUs (AMD EPYC).", "anneals by molecular dynamics, and relaxations with a learned potential, and not DFT (125 atoms): 46 s on one shared H100.", "relaxations with a learned potential, and not DFT, 2 runs (125 to 126 atoms): 1 to 3 s each on one shared H100.", "rev-vdW-DF2 relaxation of a slab in our DFT code, 4 runs (125 to 126 atoms): 81 to 326 s each on 16 vCPUs (AMD EPYC, Intel Xeon).", "rev-vdW-DF2 single point on a slab in our DFT code, with a search for lower electronic states, 4 runs (125 to 126 atoms): 76 to 3,618 s each on 16 vCPUs (AMD EPYC, Intel Xeon).", "a search for a fragment's poses with the learned potential PET-MAD (126 atoms): 68 s on 16 vCPUs (AMD EPYC).", "r²SCAN+rVV10 single point on a slab in our DFT code, with a search for lower electronic states, 2 runs (125 to 126 atoms): 407 to 824 s each on 16 vCPUs (AMD EPYC, Intel Xeon).", "optB88-vdW single point on a slab in our DFT code, with a search for lower electronic states, 2 runs (125 to 126 atoms): 134 to 153 s each on 16 vCPUs (AMD EPYC).", "RPBE single point on a slab in our DFT code, with a search for lower electronic states, 2 runs (125 to 126 atoms): 89 to 116 s each on 16 vCPUs (AMD EPYC, Intel Xeon).", "rev-vdW-DF2 force constants of an adsorbate by finite differences in our DFT code (126 atoms): 305 s on 16 vCPUs (AMD EPYC)."]}